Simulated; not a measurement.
{"material": "Pd(111) on BiOCl(001) (matlockite structure)", "family": "metal films on oxides and halides", "design": {"metal": "Pd(111)", "substrate": "BiOCl(001)"}, "interface": "Pd(111) on BiOCl(001) (matlockite structure)", "metal_structure": "fcc", "model": "A clean film on a clean face, at 0 K. It is strained to a common cell with at least six of its atoms to a layer, and never to a smaller one or a multiple of that, even where the two lattices match, so it usually meets the face at many different sites. The work of adhesion is the work to part them, or twice the metal's surface energy if that is less. The contact angle follows from it by the Young–Dupré equation.", "method": "r²SCAN+rVV10 with PAW at 450 eV, in the DFT code. The learned potential PET-MAD searched for the face's reconstruction and the film's placing, and DFT relaxed the lowest that it found, with the ceramic's lower half held and the film's outer layers rigid. There is no dipole correction. Each material's crystal and surface energy, and an insulator's band edges, were calculated once beforehand, and aren't among this design's timed runs.", "check_against_measurements": {"summary": "The work of adhesion was compared with published wetting, mostly read at second hand (Harding 1970, Ogino 1973, Li 1992, Gladkikh 2015, and others). Nearly all is of liquid drops, whose works were divided by 0.78, the median ratio of the liquids' measured tensions to the calculated surface energies. On 46 pairs, changes were 0.73 J/m² off, against 0.84 for predicting none, but changes of substrate alone were no better than predicting none, and Fe, Co and Ni on silica came out about 1 J/m² too low. So the least change is supported only for a change of metal. A single contact angle, fitted to all pairs, does better, at 0.60. Pairs that reacted in the laboratory were left out, though some are allowed here, such as Ti on MgO. The angle was not scored, and the height and the barrier are unchecked. Three pairs that were found later, on Y₂O₃ and BaTiO₃, were missed by 0.4 to 0.6 J/m², and leave those figures nearly as they are. Only 16 of the listed crystals were compared, so the rest are unchecked, as are films of Sb, Bi and compounds.", "properties": {"work of adhesion": {"bar": "missed, with an error in a change of 0.73 J/m² where at most 0.45 was allowed, and 73% of signs right where 80% were needed", "least_change_taken_as_resolved": "0.8 J/m²"}}, "failed": {"a work of adhesion's change between two substrates": "an error in a change of 0.68 J/m², against a bar of 0.45 and 0.60 for predicting no change"}}, "warnings": ["A barrier below about 1 eV may be no barrier at all, since r²SCAN's Fermi level stops near its own conduction edge, which lies up to 0.8 eV below HSE06's.", "There is no spin–orbit coupling, which weakens the bonds of metallic bismuth, and lowers the conduction edge of a compound of lead or bismuth."], "work_of_adhesion_J_per_m2": 0.6, "work_to_part_J_per_m2": 0.6, "work_to_part_before_sides_relax_J_per_m2": 0.61, "work_to_part_by_PET_MAD_J_per_m2": 0.3, "given_back_as_sides_relax_J_per_m2": {"film": 0.0, "ceramic": 0.01}, "contact_angle_degrees": 133, "metal_surface_energy_J_per_m2": 1.89, "ceramic_surface_energy_mean_of_both_faces_J_per_m2": 0.21, "first_layer_above_highest_ceramic_atom_angstrom": 2.58, "first_layer_to_nearest_ceramic_atom": {"Pd–Cl": {"least_angstrom": 2.55, "mean_angstrom": 3.03, "film_atoms": 12, "film_atoms_near_the_least": 5, "near_means_within_angstrom": 0.35}, "Pd–Bi": {"least_angstrom": 3.93, "mean_angstrom": 4.24, "film_atoms": 12, "film_atoms_near_the_least": 7, "near_means_within_angstrom": 0.35}, "Pd–O": {"least_angstrom": 5.21, "mean_angstrom": 5.32, "film_atoms": 12, "film_atoms_near_the_least": 12, "near_means_within_angstrom": 0.35}}, "in_the_top_angstrom_of_a_cell_of_the_bare_face": "1 Cl", "area_angstrom2": 75.5, "film_principal_strains": [-0.0012, -0.0389], "angle_as_laid_between_film_shortest_in_plane_bond_and_face_shortest_repeat_degrees": 14.0, "k_mesh": [5, 2, 1], "electron_barrier_with_HSE06_edges_eV": 0.24, "ceramic_HSE06_gap_on_its_mesh_eV": 3.64, "barrier_range_over_the_middle_atoms_eV": 0.11, "barrier_definition": "The bulk's HSE06 conduction edge, lined up on the electrostatic potential at the slab's middle atoms, less the slab's r²SCAN+rVV10 Fermi level. The range is the span of those atoms' line-ups. That span is between single sites of a thin, relaxed slab, and isn't the mean's error. In 173 test designs the innermost atoms alone moved the mean by at most about 0.25 eV.", "bulk_HSE06_and_r2SCAN_edges_seconds_on_16_CPUs": 21, "crystals": ["BiOCl is indexed in P4/nmm, with a = 3.887 Å, c = 7.375 Å, as DFT relaxed it. It started from the Crystallography Open Database's entry 4509949, which PET-MAD relaxed first."], "structure_relaxed_by_PET_MAD": {"cell_angstrom": [[3.887, 3.887, 0.0], [-7.774, 11.661, 0.0], [0.0, 0.0, 33.176]], "elements": ["Cl", "Cl", "Cl", "Cl", "Cl", "Bi", "Bi", "Bi", "Bi", "Bi", "O", "O", "O", "O", "O", "O", "O", "O", "O", "O", "Bi", "Bi", "Bi", "Bi", "Bi", "Cl", "Cl", "Cl", "Cl", "Cl", "Cl", "Cl", "Cl", "Cl", "Cl", "Bi", "Bi", "Bi", "Bi", "Bi", "O", "O", "O", "O", "O", "O", "O", "O", "O", "O", "Bi", "Bi", "Bi", "Bi", "Bi", "Cl", "Cl", "Cl", "Cl", "Cl", "Pd", "Pd", "Pd", "Pd", "Pd", "Pd", "Pd", "Pd", "Pd", "Pd", "Pd", "Pd", "Pd", "Pd", "Pd", "Pd", "Pd", "Pd", "Pd", "Pd", "Pd", "Pd", "Pd", "Pd", "Pd", "Pd", "Pd", "Pd", "Pd", "Pd", "Pd", "Pd", "Pd", "Pd", "Pd", "Pd", "Pd", "Pd", "Pd", "Pd", "Pd", "Pd", "Pd", "Pd", "Pd", "Pd", "Pd", "Pd"], "positions_angstrom": [[-1.946, 7.771, 5.5], [-1.946, 11.658, 5.5], [-5.833, 11.658, 5.5], [1.941, 3.884, 5.5], [-1.946, 3.884, 5.5], [-3.888, 9.715, 6.869], [-3.888, 13.602, 6.869], [-0.002, 1.941, 6.869], [-0.002, 5.828, 6.869], [-0.002, 9.715, 6.869], [-3.888, 7.771, 8.122], [-3.888, 11.658, 8.122], [-3.888, 15.545, 8.122], [-0.002, 3.884, 8.122], [-0.002, 7.771, 8.122], [-1.945, 9.715, 8.122], [-5.832, 9.715, 8.122], [-5.832, 13.602, 8.122], [1.942, 5.828, 8.122], [-1.945, 5.828, 8.122], [-1.946, 7.771, 9.376], [-1.946, 11.658, 9.376], [-5.833, 11.658, 9.376], [1.941, 3.884, 9.376], [-1.946, 3.884, 9.376], [-3.887, 9.717, 10.712], [-3.887, 13.604, 10.712], [-0.0, 1.943, 10.712], [0.0, 5.83, 10.712], [-3.887, 5.83, 10.712], [-1.946, 7.768, 13.017], [-1.95, 11.66, 13.023], [-5.833, 11.659, 13.028], [1.945, 3.881, 13.028], [-1.941, 3.877, 13.023], [-3.893, 9.713, 14.303], [-3.894, 13.603, 14.313], [-0.003, 1.938, 14.313], [-0.007, 5.827, 14.302], [-0.009, 9.71, 14.296], [-3.891, 7.766, 15.589], [-3.89, 11.656, 15.6], [-3.887, 15.546, 15.61], [-0.0, 3.885, 15.6], [-0.004, 7.769, 15.59], [-1.946, 9.711, 15.591], [-5.831, 9.715, 15.601], [-5.831, 13.603, 15.611], [1.94, 5.825, 15.6], [-1.949, 5.824, 15.589], [-1.951, 7.766, 16.812], [-1.943, 11.654, 16.812], [-5.827, 11.654, 16.824], [1.937, 3.89, 16.826], [-1.949, 3.886, 16.812], [-3.875, 9.689, 18.254], [-3.865, 13.584, 18.263], [-0.018, 1.964, 18.26], [-0.022, 5.835, 18.258], [-0.0, 9.711, 18.237], [0.092, 9.816, 20.792], [0.75, 7.219, 20.82], [-6.376, 16.282, 20.829], [-3.788, 15.641, 20.846], [-3.153, 13.057, 20.798], [-2.499, 10.462, 20.82], [2.043, 11.753, 20.813], [2.691, 9.163, 20.805], [-4.431, 18.224, 20.808], [-1.85, 17.578, 20.847], [-1.199, 14.992, 20.838], [-0.552, 12.412, 20.804], [0.615, 11.236, 23.128], [1.268, 8.647, 23.116], [-5.86, 17.719, 23.141], [-3.267, 17.065, 23.155], [-2.622, 14.475, 23.146], [-1.973, 11.887, 23.109], [-1.324, 9.295, 23.138], [3.206, 10.592, 23.148], [-3.922, 19.656, 23.137], [-5.218, 15.128, 23.147], [-0.676, 16.418, 23.15], [-0.028, 13.826, 23.157], [1.105, 12.696, 25.429], [1.753, 10.105, 25.429], [2.401, 7.513, 25.429], [-2.782, 18.526, 25.429], [-2.134, 15.935, 25.429], [-1.486, 13.344, 25.429], [-0.838, 10.752, 25.429], [-0.19, 8.161, 25.429], [0.458, 5.57, 25.429], [-4.725, 16.583, 25.429], [-4.077, 13.992, 25.429], [-3.429, 11.4, 25.429], [0.242, 9.673, 27.676], [0.889, 7.082, 27.676], [-6.236, 16.151, 27.676], [-3.645, 15.503, 27.676], [-2.997, 12.912, 27.676], [-2.35, 10.32, 27.676], [2.185, 11.616, 27.676], [2.833, 9.025, 27.676], [-4.293, 18.094, 27.676], [-1.702, 17.446, 27.676], [-1.054, 14.855, 27.676], [-0.406, 12.264, 27.676]]}, "structure_relaxed_by_DFT": {"cell_angstrom": [[3.887, 3.887, 0.0], [-7.774, 11.661, 0.0], [0.0, 0.0, 33.176]], "elements": ["Cl", "Cl", "Cl", "Cl", "Cl", "Bi", "Bi", "Bi", "Bi", "Bi", "O", "O", "O", "O", "O", "O", "O", "O", "O", "O", "Bi", "Bi", "Bi", "Bi", "Bi", "Cl", "Cl", "Cl", "Cl", "Cl", "Cl", "Cl", "Cl", "Cl", "Cl", "Bi", "Bi", "Bi", "Bi", "Bi", "O", "O", "O", "O", "O", "O", "O", "O", "O", "O", "Bi", "Bi", "Bi", "Bi", "Bi", "Cl", "Cl", "Cl", "Cl", "Cl", "Pd", "Pd", "Pd", "Pd", "Pd", "Pd", "Pd", "Pd", "Pd", "Pd", "Pd", "Pd", "Pd", "Pd", "Pd", "Pd", "Pd", "Pd", "Pd", "Pd", "Pd", "Pd", "Pd", "Pd", "Pd", "Pd", "Pd", "Pd", "Pd", "Pd", "Pd", "Pd", "Pd", "Pd", "Pd", "Pd", "Pd", "Pd", "Pd", "Pd", "Pd", "Pd", "Pd", "Pd", "Pd", "Pd", "Pd", "Pd"], "positions_angstrom": [[-1.946, 7.771, 5.5], [-1.946, 11.658, 5.5], [-5.833, 11.658, 5.5], [1.941, 3.884, 5.5], [-1.946, 3.884, 5.5], [-3.888, 9.715, 6.869], [-3.888, 13.602, 6.869], [-0.002, 1.941, 6.869], [-0.002, 5.828, 6.869], [-0.002, 9.715, 6.869], [-3.888, 7.771, 8.122], [-3.888, 11.658, 8.122], [-3.888, 15.545, 8.122], [-0.002, 3.884, 8.122], [-0.002, 7.771, 8.122], [-1.945, 9.715, 8.122], [-5.832, 9.715, 8.122], [-5.832, 13.602, 8.122], [1.942, 5.828, 8.122], [-1.945, 5.828, 8.122], [-1.946, 7.771, 9.376], [-1.946, 11.658, 9.376], [-5.833, 11.658, 9.376], [1.941, 3.884, 9.376], [-1.946, 3.884, 9.376], [-3.887, 9.717, 10.712], [-3.887, 13.604, 10.712], [0.0, 1.943, 10.712], [0.0, 5.83, 10.712], [-3.887, 5.83, 10.712], [-1.945, 7.772, 12.988], [-1.949, 11.662, 12.994], [-5.834, 11.662, 13.0], [1.946, 3.882, 12.999], [-1.941, 3.881, 12.994], [-3.886, 9.713, 14.333], [-3.892, 13.605, 14.342], [0.001, 1.938, 14.342], [-0.003, 5.83, 14.333], [-0.002, 9.714, 14.328], [-3.889, 7.769, 15.59], [-3.891, 11.657, 15.597], [-3.886, 15.546, 15.61], [-0.001, 3.886, 15.597], [-0.002, 7.773, 15.589], [-1.943, 9.715, 15.59], [-5.831, 9.715, 15.598], [-5.831, 13.604, 15.61], [1.94, 5.825, 15.597], [-1.947, 5.828, 15.59], [-1.946, 7.77, 16.849], [-1.943, 11.658, 16.845], [-5.825, 11.651, 16.855], [1.934, 3.891, 16.855], [-1.946, 3.887, 16.844], [-3.886, 9.695, 18.183], [-3.858, 13.578, 18.201], [-0.025, 1.975, 18.202], [-0.024, 5.83, 18.184], [0.009, 9.722, 18.197], [0.116, 9.791, 20.749], [0.771, 7.194, 20.783], [-6.348, 16.261, 20.788], [-3.765, 15.62, 20.815], [-3.126, 13.036, 20.758], [-2.477, 10.439, 20.783], [2.066, 11.732, 20.78], [2.72, 9.144, 20.772], [-4.408, 18.204, 20.766], [-1.824, 17.564, 20.816], [-1.18, 14.977, 20.802], [-0.526, 12.392, 20.772], [0.612, 11.236, 23.074], [1.264, 8.653, 23.066], [-5.86, 17.722, 23.085], [-3.271, 17.07, 23.105], [-2.623, 14.475, 23.093], [-1.976, 11.892, 23.062], [-1.324, 9.298, 23.082], [3.208, 10.591, 23.094], [-3.924, 19.658, 23.082], [-5.218, 15.129, 23.101], [-0.676, 16.421, 23.097], [-0.028, 13.828, 23.1], [1.094, 12.705, 25.375], [1.742, 10.114, 25.375], [2.39, 7.523, 25.375], [-2.793, 18.536, 25.375], [-2.145, 15.944, 25.375], [-1.497, 13.353, 25.375], [-0.849, 10.762, 25.375], [-0.202, 8.171, 25.375], [0.446, 5.579, 25.375], [-4.736, 16.592, 25.375], [-4.088, 14.001, 25.375], [-3.441, 11.41, 25.375], [0.23, 9.682, 27.622], [0.878, 7.091, 27.622], [-6.248, 16.16, 27.622], [-3.656, 15.512, 27.622], [-3.009, 12.921, 27.622], [-2.361, 10.33, 27.622], [2.174, 11.626, 27.622], [2.822, 9.034, 27.622], [-4.304, 18.104, 27.622], [-1.713, 17.456, 27.622], [-1.065, 14.865, 27.622], [-0.418, 12.273, 27.622]]}, "notes_on_the_results": {"warnings": ["The ceramic itself would cleave for less than the work of adhesion, at 0.43 J/m²."]}, "run_times": ["search of a film's placings with PET-MAD (108 atoms): 52 s on 16 vCPUs (AMD EPYC).", "r²SCAN+rVV10 relaxation of a slab, 5 runs (48 to 108 atoms): 39 to 478 s each on 16 vCPUs (AMD EPYC).", "r²SCAN+rVV10 levels of a slab (108 atoms): 202 s on 16 vCPUs (Intel Xeon)."]}